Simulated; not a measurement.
{"material": "GaN with Zn on 8.33% of the cation sites and Ti on 8.33% of the cation sites, as a (0001) film at -2% biaxial strain", "wanted": "its permittivity, stiffness and piezoelectric constants", "series": ["GaN with 4 X on cation sites and 4 Ti on cation sites, in a cell of 48 formula units, as a film at -2% strain: the element X changes", "GaN with 4 Zn on cation sites and 4 Ti on cation sites, in a cell of 48 formula units, as a film: the strain changes", "GaN with 4 Zn on cation sites and 4 X on cation sites, in a cell of 48 formula units, as a film at -2% strain: the element X changes", "GaN with n Zn on cation sites and n Ti on cation sites, in a cell of 48 formula units, as a film at -2% strain: the number n changes"], "method": "Plane-wave PAW DFT in our DFT code, at 0 K, in a neutral periodic cell of 48 formula units, Ga40Zn4Ti4N48, with a smooth cutoff centred at 570 eV (510 in HSE06). Structures were searched with the learned potential PET-MAD, and relaxed on the forces of r²SCAN+rVV10. The cations are in one fixed quasi-random arrangement. The film is a bulk cell with no surfaces, whose plane is held at this strain from the same composition's stress-free wurtzite phase (positive is tensile). Its height is free. Values in r²SCAN, PBEsol and LDA are each relaxed again in that functional, on its own lattice. Gaps are between the last filled and the first empty level on four k-points that include Γ, after a search for lower electronic states, and HSE06's are on the r²SCAN+rVV10 structures. Optical permittivities and Born charges are by perturbation theory, on k-points that our DFT code refines. The ions' harmonic response, the stiffness and the Berry phases are by finite differences on a shifted 2×2×2 k-mesh.", "definitions": "Permittivities are relative and at fixed strain, stiffnesses are at fixed field, and piezoelectric constants are the proper ones. All are those of one domain, with no part from moving walls, hopping defects or a change of phase. Axis 3 is c, from a cation to the anion that it bonds along c, and the tensors are averaged about it. d33f = e33/C33 and e31f = e31 − e33·C13/C33 are a clamped film's, kt² = e33²/(e33² + ε₀·ε33·C33), and the sound speed is the longitudinal one at open circuit. Stiffnesses are the slopes of the stress in the strained state, and C13 is that of σ3. The effective polar frequency is that at which one vibration with all the Born charges' strength would give the ions' part of the permittivity. The shifts are means along axis 3, for a field or a strain along it, and linearity is tested only there. Coordinations are Hoppe's effective ones.", "known_errors": ["Mean errors of r²SCAN+rVV10 against measurements at room temperature, with marks that were set beforehand: undoped wurtzites' stiffness, 5% on 15 values (mark 10%); undoped wurtzites' piezoelectric constants, 17% on 6 values (mark 20%); undoped wurtzites' static permittivity, 8% on 5 values (mark 15%); d33 in wurtzite alloys other than AlScN, 57% on 4 values (mark 30%), which misses; their gain in d33, 37% on 6 changes with doping (mark 50%); wurtzites' optical permittivity, 12% on 11 values (mark 10%) and 37% on 5 changes with doping (mark 50%), which misses.", "For GaN alone, the sizes were off by these amounts: static permittivity +0 to +1% (2 values); stiffness −2 to +5% (5 values); optical permittivity +1% (1 value).", "Most alloys' measured values are films' or resonators', and laboratories differ by up to about half, so that error may not all be the method's. Strained films, GaN's piezoelectric constants and hosts other than AlN, GaN and ZnO weren't checked against measurements.", "Against denser k-meshes, in three alloys, the semilocal permittivities, stiffnesses and e33 moved by 0.2% at most, and the shears' e by under 2%.", "In 8 polar cells VASP, along our DFT code's patterns of shifts, differed on average by 12.6% in the ions' part of ε33, 1.2% in e33 and 0.3% in C33.", "In 12 nitride alloys, the standard deviation between two or three quasi-random arrangements was 0 to 8% in e33, 1 to 12% in d33f and 0 to 5% in ε33."], "phases": {"wurtzite": {"static_permittivity_33": {"r²SCAN+rVV10": 11.8, "r²SCAN": 11.92, "PBEsol": 12.59, "LDA": 12.12}, "static_permittivity_11": {"r²SCAN+rVV10": 9.95, "r²SCAN": 10.0, "PBEsol": 10.6, "LDA": 10.24}, "optical_permittivity_33": {"r²SCAN+rVV10": 6.09, "r²SCAN": 6.08, "PBEsol": 6.67, "LDA": 6.52}, "optical_permittivity_11": {"r²SCAN+rVV10": 5.65, "r²SCAN": 5.63, "PBEsol": 6.16, "LDA": 6.02}, "e33_C_per_m2": {"r²SCAN+rVV10": 0.6, "r²SCAN": 0.53, "PBEsol": 0.57, "LDA": 0.64}, "e31_C_per_m2": {"r²SCAN+rVV10": -0.62, "r²SCAN": -0.59, "PBEsol": -0.62, "LDA": -0.65}, "e15_C_per_m2": {"r²SCAN+rVV10": -0.36, "r²SCAN": -0.33, "PBEsol": -0.34, "LDA": -0.37}, "d33f_pm_per_V": {"r²SCAN+rVV10": 1.5, "r²SCAN": 1.33, "PBEsol": 1.49, "LDA": 1.57}, "e31f_C_per_m2": {"r²SCAN+rVV10": -0.8, "r²SCAN": -0.74, "PBEsol": -0.78, "LDA": -0.84}, "thickness_coupling_kt2_percent": {"r²SCAN+rVV10": 0.9, "r²SCAN": 0.7, "PBEsol": 0.7, "LDA": 0.9}, "C33_GPa": {"r²SCAN+rVV10": 401, "r²SCAN": 396, "PBEsol": 380, "LDA": 407}, "C11_GPa": {"r²SCAN+rVV10": 367, "r²SCAN": 365, "PBEsol": 347, "LDA": 368}, "C12_GPa": {"r²SCAN+rVV10": 167, "r²SCAN": 162, "PBEsol": 158, "LDA": 170}, "C13_GPa": {"r²SCAN+rVV10": 116, "r²SCAN": 112, "PBEsol": 111, "LDA": 121}, "C44_GPa": {"r²SCAN+rVV10": 82, "r²SCAN": 83, "PBEsol": 77, "LDA": 81}, "sound_speed_along_c_km_per_s": {"r²SCAN+rVV10": 8.15, "r²SCAN": 8.11, "PBEsol": 7.94, "LDA": 8.12}, "gap_eV": {"r²SCAN+rVV10": 1.75, "r²SCAN": 1.77, "PBEsol": 1.47, "LDA": 1.41, "HSE06": 2.65}, "lattice_constants_A": {"r²SCAN+rVV10": [3.132, 5.235], "r²SCAN": [3.139, 5.246], "PBEsol": [3.135, 5.245], "LDA": [3.106, 5.199]}, "what_explains_them_in_r²SCAN+rVV10": {"c_over_a": 1.672, "mean_u": 0.3722, "least_and_most_buckling_of_a_column_A": [0.64, 0.71], "volume_per_cation_site_A3": 22.23, "density_g_per_cm3": 6.09, "by_element": {"Ga": {"coordination": 4.0, "bond_A": 1.925, "bader_charge_e": 1.67, "born_charge_11_33_e": [2.66, 2.82], "shift_against_N_pm_per_MV_per_cm": 0.24, "shift_against_N_pm_per_percent_of_strain": 0.74}, "Zn": {"coordination": 4.0, "bond_A": 1.999, "bader_charge_e": 1.12, "born_charge_11_33_e": [1.83, 2.13], "shift_against_N_pm_per_MV_per_cm": 0.24, "shift_against_N_pm_per_percent_of_strain": 0.91}, "Ti": {"coordination": 4.0, "bond_A": 1.913, "bader_charge_e": 2.03, "born_charge_11_33_e": [3.5, 3.96], "shift_against_N_pm_per_MV_per_cm": 0.21, "shift_against_N_pm_per_percent_of_strain": 1.34}, "N": {"coordination": 4.0, "bond_A": 1.93, "bader_charge_e": -1.66, "born_charge_11_33_e": [-2.66, -2.85]}}, "mean_stress_in_the_plane_GPa": -8.9, "effective_polar_frequency_11_33_per_cm": [568, 529], "ions'_part_of_the_permittivity_33": {"linear": 5.7, "between fields of ±1 MV/cm": 5.7}, "with_the_ions_clamped": {"e33_C_per_m2": -1.03, "C33_GPa": 475}, "ions'_part_of_e33_C_per_m2": {"linear": 1.63, "between strains of ±0.5%": 1.63}}}}, "changes": {"from": "GaN with Zn on 8.33% of the cation sites and Ti on 8.33% of the cation sites, as a (0001) film at 0% biaxial strain", "the wurtzite phase's static permittivity along c": {"r²SCAN+rVV10": -0.46, "r²SCAN": -0.46, "PBEsol": -0.53, "LDA": -0.5, "methods_agree_on_the_sign": "yes"}, "the wurtzite phase's e33, in C/m²": {"r²SCAN+rVV10": -0.3, "r²SCAN": -0.3, "PBEsol": -0.3, "LDA": -0.31, "methods_agree_on_the_sign": "yes"}, "the wurtzite phase's d33 with its plane clamped, in pm/V": {"r²SCAN+rVV10": -1.04, "r²SCAN": -1.01, "PBEsol": -1.08, "LDA": -1.05, "methods_agree_on_the_sign": "yes"}, "the wurtzite phase's thickness coupling kt², in %": {"r²SCAN+rVV10": -1.2, "r²SCAN": -1.0, "PBEsol": -1.2, "LDA": -1.3, "methods_agree_on_the_sign": "yes"}, "the wurtzite phase's C33, in GPa": {"r²SCAN+rVV10": 45, "r²SCAN": 43, "PBEsol": 42, "LDA": 46, "methods_agree_on_the_sign": "yes"}}, "r²SCAN+rVV10_structure_of_the_wurtzite_phase": {"cell_A": [[9.395, 0.0, 0.0], [0.0, 10.849, 0.0], [0.0, 0.0, 10.471]], "fractional_positions": {"Ga": "0.9982 0.9993 0.9983; 0.1674 0.2483 0.9984; 0.0023 0.1645 0.2512; 0.1656 0.4122 0.2515; 0.0020 0.9993 0.5018; 0.1685 0.2454 0.5028; 0.9999 0.1659 0.7502; 0.1674 0.4151 0.7492; 0.0013 0.5000 0.9956; 0.1663 0.7515 0.9952; 0.9997 0.6676 0.2538; 0.1664 0.9204 0.2521; 0.9997 0.5007 0.5050; 0.1634 0.7553 0.5040; 0.0011 0.6676 0.7493; 0.1675 0.9170 0.7504; 0.3352 0.9992 0.9972; 0.5012 0.2492 0.9980; 0.3336 0.1657 0.2508; 0.4986 0.4117 0.2511; 0.4988 0.2453 0.5037; 0.3352 0.1647 0.7502; 0.3332 0.4993 0.9971; 0.4990 0.7518 0.9911; 0.5008 0.9237 0.2530; 0.5013 0.7558 0.5032; 0.4991 0.9171 0.7498; 0.8316 0.2479 0.9953; 0.6647 0.1641 0.2518; 0.6655 0.9996 0.5017; 0.8335 0.2463 0.5029; 0.6647 0.1665 0.7505; 0.8319 0.4163 0.7500; 0.6646 0.4993 0.9922; 0.8339 0.7526 0.9947; 0.8328 0.9211 0.2529; 0.6681 0.4994 0.5043; 0.8354 0.7526 0.5031; 0.6661 0.6671 0.7477; 0.8335 0.9175 0.7504", "Zn": "0.3328 0.0008 0.5035; 0.4999 0.4155 0.7510; 0.3338 0.6677 0.7512; 0.6669 0.0003 0.9995", "Ti": "0.3316 0.6683 0.2459; 0.3330 0.4995 0.5000; 0.8346 0.4148 0.2490; 0.6680 0.6689 0.2488", "N": "0.9993 0.0001 0.1853; 0.1660 0.2496 0.1851; 0.0002 0.1669 0.4360; 0.1649 0.4166 0.4368; 0.9999 0.0012 0.6862; 0.1662 0.2489 0.6874; 0.9999 0.1670 0.9367; 0.1668 0.4158 0.9364; 0.9993 0.4995 0.1867; 0.1651 0.7495 0.1867; 0.9993 0.6648 0.4370; 0.1614 0.9147 0.4328; 0.9999 0.4991 0.6882; 0.1615 0.7526 0.6851; 0.0001 0.6656 0.9371; 0.1656 0.9173 0.9380; 0.3330 0.9995 0.1848; 0.5008 0.2493 0.1861; 0.3332 0.1729 0.4323; 0.5024 0.4172 0.4362; 0.3323 0.9993 0.6929; 0.4996 0.2451 0.6845; 0.3334 0.1671 0.9375; 0.4981 0.4171 0.9439; 0.3317 0.5002 0.1909; 0.5008 0.7499 0.1868; 0.3328 0.6685 0.4306; 0.5047 0.9150 0.4339; 0.3267 0.4972 0.6740; 0.5052 0.7515 0.6833; 0.3319 0.6651 0.9452; 0.4962 0.9143 0.9342; 0.6679 0.0004 0.1914; 0.8339 0.2516 0.1866; 0.6676 0.1675 0.4366; 0.8349 0.4155 0.4325; 0.6680 0.0001 0.6861; 0.8339 0.2505 0.6864; 0.6665 0.1721 0.9337; 0.8342 0.4173 0.9378; 0.6677 0.5009 0.1876; 0.8332 0.7500 0.1865; 0.6685 0.6657 0.4310; 0.8342 0.9168 0.4377; 0.6722 0.5026 0.6845; 0.8340 0.7500 0.6863; 0.6674 0.6665 0.9367; 0.8386 0.9144 0.9334"}}, "run_times": ["one phase's search with PET-MAD, and its r²SCAN+rVV10 relaxations in our DFT code (96 atoms): 126 s on 4 vCPUs (AMD EPYC).", "one phase's search with PET-MAD, and its r²SCAN+rVV10 relaxations in our DFT code (96 atoms): 123 s on 8 vCPUs (AMD EPYC).", "one phase's r²SCAN+rVV10 relaxations in our DFT code as a clamped film, with starts and steps from PET-MAD (96 atoms): 106 s on 8 vCPUs (AMD EPYC).", "r²SCAN+rVV10 relaxations and responses to fields and strains, for 1 phase, in our DFT code (96 atoms): 117 s on one H100.", "the phases relaxed again in r²SCAN, in our DFT code, with steps from PET-MAD (96 atoms): 83 s on 8 vCPUs (AMD EPYC).", "r²SCAN relaxations and responses to fields and strains, for 1 phase, in our DFT code (96 atoms): 73 s on one H100.", "the phases relaxed again in PBEsol, in our DFT code, with steps from PET-MAD (96 atoms): 103 s on 8 vCPUs (AMD EPYC).", "PBEsol relaxations and responses to fields and strains, for 1 phase, in our DFT code (96 atoms): 67 s on one H100.", "the phases relaxed again in LDA, in our DFT code, with steps from PET-MAD (96 atoms): 83 s on 8 vCPUs (Intel Xeon).", "LDA relaxations and responses to fields and strains, for 1 phase, in our DFT code (96 atoms): 57 s on one H100.", "HSE06 single points in our DFT code, with a search for lower electronic states (96 atoms): 13 s on one H100."]}